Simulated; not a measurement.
{"formula": "HfZr2CoRh2Al3", "space_group": "Amm2", "property": "orbital make-up of the electronic states", "method": {"name": "r²SCAN, with Löwdin's projections of the states", "program": "our DFT code", "known_error": "In our tests on 61 crystals, our DFT code and VASP agreed within 0.05 eV on a centre and 1 point on a share nine times in ten, but another choice of orbitals often changes a share by 10 to 60% of itself, and typically moves a centre by 0.1 eV, or by 0.3 for an early metal's d and 0.7 for a metal's p."}, "notes": ["Our DFT code projects the states on free atoms' orbitals, made orthogonal by Löwdin's method, and our own script averages over energy, so counts and shares are approximate.", "A shell's centre is the mean energy of the middle 80% of its filled states, over all its element's atoms, and its marks are the means around their 10% and 90% points. Its count includes its share of the bonds, so a formally empty shell has one too.", "Energies are from the Fermi level, and states are counted down to −12 eV, or −17 for Hf 5d, Zr 4d and Al 3p. A shell may have gaps between its marks, so its centre is a mean and needn't be a level. Weight in a distant band can pull a mark far out, and the centre too.", "Densities of states are of both spins, and are converged to about 5%, except beside narrow peaks and in dips. Those at the Fermi level are averaged over about 0.1 eV, so beside a steep edge they take in its tail.", "The rest of the states lies in shells that aren't named, such as most elements' outer s, or in no orbital, as between the atoms. Most metals' empty p shells aren't projected on, so their neighbours' counts and shares take in part of that weight.", "These states are calculated without spin–orbit coupling, which would split Hf 5d.", "The remaining notes are on the crystal's structure and ground state.", "r²SCAN puts the magnetic metals Cr, Fe and Co too low in energy beside many of their compounds, so one that has been made can seem unstable, most of all where that element is among its competing phases."], "caution": "The crystal's structure or ground state is in some doubt; see the notes after the results.", "values": {"filled_shells": {"Hf 5d": {"electrons_per_atom": 2.9, "centre_eV": -2.63, "lower_mark_eV": -5.2, "upper_mark_eV": -0.4}, "Zr 4d": {"electrons_per_atom": 3.0, "centre_eV": -2.46, "lower_mark_eV": -5.0, "upper_mark_eV": -0.4}, "Co 3d": {"electrons_per_atom": 8.0, "centre_eV": -1.7, "lower_mark_eV": -3.1, "upper_mark_eV": -0.6}, "Rh 4d": {"electrons_per_atom": 8.3, "centre_eV": -3.14, "lower_mark_eV": -4.4, "upper_mark_eV": -1.6}, "Al 3p": {"electrons_per_atom": 2.3, "centre_eV": -3.02, "lower_mark_eV": -6.1, "upper_mark_eV": -0.5}}, "states_at_the_fermi_level_per_eV_per_atom": 0.51, "mean_states_per_eV_per_atom_in_ranges_from_the_fermi_level": {"−1.5 to 0 eV": 0.73, "−0.3 to 0 eV": 0.65, "0 to 0.3 eV": 0.59, "0 to 1.5 eV": 0.54}, "shares_at_the_fermi_level_percent": {"Zr 4d": 25, "Al 3p": 23, "Co 3d": 18, "Rh 4d": 12, "Hf 5d": 11, "the rest": 10}, "states_at_the_fermi_level_per_eV_per_atom_of_its_element": {"Hf 5d": 0.52, "Zr 4d": 0.58, "Co 3d": 0.82, "Rh 4d": 0.28, "Al 3p": 0.36}}, "structure": {"cell": {"a": 3.452, "b": 12.181, "c": 7.074}, "sites": [["Hf", "2a", 0, 0, 0], ["Zr", "4d", 0, 0.202, 0.3967], ["Co", "2a", 0, 0, 0.5995], ["Rh", "4e", 0.5, 0.1651, 0.0977], ["Al", "2b", 0.5, 0, 0.352], ["Al", "4e", 0.5, 0.1226, 0.7219]], "relaxed_in": "r²SCAN", "starting_structure": "a calculated one from the Open Quantum Materials Database"}, "ground_state": {"method": "r²SCAN", "program": "our DFT code", "energy_above_hull_meV_per_atom": 31, "magnetic_order": "antiferromagnetic"}, "notes_on_the_results": {"notes": ["Within 1.5 eV of the Fermi level the density of states, per eV and atom and averaged over about 0.1 eV, is highest (1.29) at the lower end of that range. Within 1.5 eV of the Fermi level it is lowest (0.20) at +0.55 eV.", "The remaining notes are on the crystal's structure and ground state.", "DFT often gives a metal weak moments that the real one lacks, so this one's may not be real."]}, "run_times": {"this_property": ["Our DFT code, r²SCAN single point with density of states (18 atoms, 6×6×6 k-mesh, 11×11×11 k-mesh for the density of states, spin-polarised): 2.8 min on 16 vCPUs (AMD EPYC)."]}}